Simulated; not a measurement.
{"formula": "EuPaIr2", "space_group": "Pmmn", "property": "electric field gradients and quadrupole couplings", "method": {"name": "r²SCAN", "program": "dft", "known_error": "These runs use the DFT code's usual PAW data, as the ground state did."}, "notes": ["The gradients are for atoms at rest. Vzz is the tensor's principal value of largest size. A coupling is the size of eQVzz/h, for the isotope's tabulated quadrupole moment Q (Stone, IAEA, INDC(NDS)-0833, 2021).", "Spin–orbit coupling is left out, which can move the gradients at and beside Eu, Pa and Ir. In our tests it moved some heavy elements' by next to nothing, and Bi's in Bi₂Se₃ by over half.", "We haven't compared a gradient at Eu with measurement, so the known error doesn't cover it.", "The gradients are those of the magnetic state, whose order, uneven filling of the orbitals or slight distortion can give a site a gradient or an asymmetry that the structure's symmetry forbids. Where it makes a site's atoms differ, the largest is given. An NQR line leaves out the hyperfine field of that order, which would split it.", "The remaining notes are on the crystal's structure and ground state.", "Few compounds of Pa have been made, so a missing competing phase is likelier than usual.", "r²SCAN puts Eu's filled 4f levels too high, which narrows the gap of a compound of divalent Eu or closes it, and its volume can be 5% too small. It also binds trivalent Eu too weakly, by about 0.6 eV for each Eu atom beyond its usual error, in our test against measurement.", "DFT can miss strong correlation in the 5f bands of protactinium, so the real states at the Fermi level may be quite different.", "r²SCAN can choose the wrong magnetic order in a metal."], "caution": "Some of these results are doubtful; see the notes after them.", "values": {"sites": {"Eu": {"Vzz_1e21_V_per_m2": 12.6, "asymmetry": 0.31, "isotope": "151Eu", "quadrupole_coupling_size_MHz": 275, "highest_NQR_line_MHz": 81.1}, "Pa": {"Vzz_1e21_V_per_m2": null}, "Ir": {"Vzz_1e21_V_per_m2": -40.6, "asymmetry": 0.08, "Vzz_axis": "along b (towards a neighbouring Ir)", "isotope": "191Ir", "quadrupole_coupling_size_MHz": 801, "highest_NQR_line_MHz": 401}}}, "structure": {"origin_choice": 2, "cell": {"a": 4.3, "b": 5.674, "c": 7.732}, "sites": [["Eu", "2a", 0.25, 0.25, 0.0763], ["Pa", "2b", 0.25, 0.75, 0.4179], ["Ir", "4e", 0.25, 0.0002, 0.7199]], "relaxed_in": "r²SCAN", "starting_structure": "a guess, made by putting other elements into another crystal's structure, and relaxing or resizing it with learned potentials"}, "ground_state": {"method": "r²SCAN", "program": "dft", "energy_above_hull_meV_per_atom": 0, "magnetic_order": "antiferromagnetic", "kind_of_order_is_decided_in_this_method": false}, "notes_on_the_results": {"notes": ["In 10²¹ V/m², Vzz comes out as +21.5 (asymmetry 0.76) at Pa. That isn't given as a value, since the f shell may be partly filled, and this calculation can't be relied on for which of its orbitals are filled.", "Among the atoms of Ir, Vzz lies along 2 different directions.", "By Löwdin's projections in the DFT code, Ir's d orbitals hold 7.95 electrons, and dxy + dx²−y² − (dxz + dyz)/2 − dz² is +0.09, with z along the axis of Vzz. These counts move charge from anions to cations, so they compare only between sites with like neighbours, and to about 0.03 electron. A positive imbalance makes Vzz more positive, but uneven p orbitals, which aren't counted, often outweigh it.", "The gradient at Ir is less sure than the known error says.", "At Eu, a coarser mesh of k-points may change the gradient by up to a quarter, or by 0.04 × 10²¹ V/m² where it is small.", "The remaining notes are on the crystal's structure and ground state.", "The magnetic order is undecided, since the lowest states are too close to rank with confidence.", "Spin–orbit coupling takes the ground state's density of states at the Fermi level from 0.87 to 1.06 per eV per atom. So large a change may come from a sharp peak, and is then unreliable."]}, "run_times": {"this_property": ["r²SCAN single point with electric field gradients (16 atoms, 480 k-points, spin-polarised): 78 s on 16 vCPUs (Intel Xeon).", "r²SCAN single point with electric field gradients on a coarser k-mesh as a check (16 atoms, 252 k-points, spin-polarised): 3.5 min on 16 vCPUs (Intel Xeon).", "r²SCAN single point (16 atoms, 252 k-points, spin-polarised): 2.2 min on 16 vCPUs (Intel Xeon).", "Together these used 1.9 vCPU-hours."]}}